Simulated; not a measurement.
{"formula": "LiClO4", "space_group": "Pnma", "property": "band gap under pressure", "method": {"name": "r²SCAN, from cells of slightly less and more volume with the shape and atoms relaxed, at 0 K", "program": "dft", "known_error": "In our tests of r²SCAN on nine mostly stiff crystals without moments, the gap's dE/d ln V was on average 1.0 eV from the measured one and its dE/dP 7 meV per GPa, though a soft crystal's error per GPa can be many times that."}, "notes": ["The remaining notes are on the crystal's structure and ground state.", "The gap in r²SCAN is typically 20 to 30% too narrow, by our tests."], "caution": "The crystal's structure or ground state is in some doubt; see the notes after the results.", "structure": {"cell": {"a": 8.653, "b": 6.776, "c": 4.826}, "sites": [["Li", "4a", 0, 0, 0], ["Cl", "4c", 0.1823, 0.25, 0.4642], ["O", "4c", 0.1301, 0.25, 0.7487], ["O", "4c", 0.3508, 0.25, 0.4545], ["O", "8d", 0.128, 0.0746, 0.3274]], "relaxed_in": "r²SCAN", "starting_structure": "a measured one from the Crystallography Open Database"}, "values": {"gap_slope_with_pressure_meV_per_GPa": 96.4, "gap_slope_with_log_volume_eV": -2.78, "least_direct_gap_slope_with_log_volume_eV": -3.38, "hydrostatic_bulk_modulus_GPa": 28.8}, "ground_state": {"method": "r²SCAN", "program": "dft", "energy_above_hull_meV_per_atom": 64, "band_gap_eV": 7.0, "magnetic_order": "none"}, "notes_on_the_results": {"notes": ["With 2% less and more volume (steps of 0.02 in ln V), and the shape and atoms relaxed, the pressure changes by +0.62 and −0.54 GPa, which is a bulk modulus of 28.8 GPa. Each 1% of volume changes a by 0.15%, b by 0.51% and c by 0.34%.", "The r²SCAN gap changes by +56 meV when squeezed and by −55 meV when stretched, so dE/d ln V is −2.78 eV and dE/dP is 96.4 meV per GPa.", "The least direct gap changes by +69 meV when squeezed and by −66 meV when stretched, so its dE/d ln V is −3.38 eV and its dE/dP is 117.3 meV per GPa.", "The remaining notes are on the crystal's structure and ground state.", "Learned potentials relaxed some other structures of this formula and put them higher, and DFT didn't calculate them, so one may still be lower."]}, "run_times": {"this_property": ["r²SCAN relaxation in a fixed cell, 6 runs (24 atoms, 144 k-points): from 8 s (1 step) to 22 s (6 steps) on 16 vCPUs (AMD EPYC), summing to 1.7 min.", "r²SCAN single point with band energies, 3 runs (24 atoms, 36 k-points): from 7 s (bands at 44 k-points) to 8 s (bands at 47 k-points) on 16 vCPUs (AMD EPYC), summing to 22 s.", "Together these used 33 vCPU-minutes."]}}